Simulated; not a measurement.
{"formula": "NH4ScF4", "space_group": "Pnma", "property": "orbital make-up of the electronic states", "method": {"name": "r²SCAN+rVV10, with Löwdin's projections of the states", "program": "our DFT code", "known_error": "In our tests on 61 crystals, our DFT code and VASP agreed within 0.05 eV on a centre and 1 point on a share nine times in ten, but another choice of orbitals often changes a share by 10 to 60% of itself, and typically moves a centre by 0.1 eV, or by 0.3 for an early metal's d and 0.7 for a metal's p."}, "notes": ["Our DFT code projects the states on free atoms' orbitals, made orthogonal by Löwdin's method, and our own script averages over energy, so counts and shares are approximate.", "A shell's centre is the mean energy of the middle 80% of its filled states, over all its element's atoms, and its marks are the means around their 10% and 90% points. Its count includes its share of the bonds, so a formally empty shell has one too.", "What a shell has below the lowest energy that is counted, as in the 2s bands of N, O and F, is left out, so its count can be short.", "Energies are from the valence-band top, and states are counted down to −12 eV. A shell may have gaps between its marks, so its centre is a mean and needn't be a level. Weight in a distant band can pull a mark far out, and the centre too.", "The shares of the highest filled and the lowest empty state are means over any states that are degenerate with them. Those within 0.3 eV can differ, since a flatter band nearby can outweigh that state.", "The rest of the states lies in shells that aren't named, such as most elements' outer s, or in no orbital, as between the atoms. Most metals' empty p shells aren't projected on, so their neighbours' counts and shares take in part of that weight.", "The d shell of Sc is wide enough to take in part of the neighbours' states, so its weight in the filled states can be too high.", "The remaining notes are on the crystal's structure and ground state.", "The gap in r²SCAN+rVV10 is typically 20 to 30% too narrow, by our tests."], "structure": {"cell": {"a": 13.385, "b": 7.735, "c": 8.004}, "sites": [["N", "4c", 0.0054, 0.25, 0.1234], ["N", "4c", 0.0099, 0.25, 0.6256], ["H", "4c", 0.0511, 0.25, 0.021], ["H", "4c", 0.0537, 0.25, 0.521], ["H", "4c", 0.0496, 0.25, 0.2276], ["H", "4c", 0.0558, 0.25, 0.7279], ["H", "8d", 0.0333, 0.6396, 0.3734], ["H", "8d", 0.0377, 0.6395, 0.8772], ["Sc", "8d", 0.2489, 0.5002, 0.3743], ["F", "4c", 0.2841, 0.25, 0.3285], ["F", "4c", 0.2872, 0.25, 0.9201], ["F", "8d", 0.1037, 0.054, 0.3705], ["F", "8d", 0.1062, 0.0551, 0.8786], ["F", "8d", 0.2472, 0.5473, 0.1243]], "relaxed_in": "r²SCAN+rVV10", "starting_structure": "a measured one from the Crystallography Open Database"}, "values": {"filled_shells": {"N 2p": {"electrons_per_atom": 4.2, "centre_eV": -4.97, "lower_mark_eV": -5.2, "upper_mark_eV": -2.8}, "H 1s": {"electrons_per_atom": 0.4, "centre_eV": -5.01, "lower_mark_eV": -5.2, "upper_mark_eV": -4.7}, "Sc 3d": {"electrons_per_atom": 1.0, "centre_eV": -1.97, "lower_mark_eV": -3.0, "upper_mark_eV": -0.9}, "F 2p": {"electrons_per_atom": 5.6, "centre_eV": -1.13, "lower_mark_eV": -2.5, "upper_mark_eV": -0.2}}, "shares_within_0.3_eV_of_the_valence_band_top_percent": {"F 2p": 96, "N 2p": 3, "Sc 3d": 1, "the rest": 1}, "shares_within_0.3_eV_of_the_conduction_band_bottom_percent": {"Sc 3d": 97, "F 2p": 2}, "shares_of_the_highest_filled_state_percent": {"F 2p": 97, "N 2p": 2}, "shares_of_the_lowest_empty_state_percent": {"Sc 3d": 100}}, "ground_state": {"method": "r²SCAN+rVV10", "program": "our DFT code", "energy_above_hull_meV_per_atom": 0, "magnetic_order": "none"}, "run_times": {"this_property": ["Our DFT code, r²SCAN+rVV10 single point with density of states (80 atoms, 36 k-points, 245-point k-mesh for the density of states): 3.9 min on 16 vCPUs (AMD EPYC)."]}}